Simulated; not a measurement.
{"formula": "Mg4Ni", "space_group": "I4/m", "property": "orbital make-up of the electronic states", "method": {"name": "r²SCAN, with Löwdin's projections of the states", "program": "our DFT code", "known_error": "In our tests on 61 crystals, our DFT code and VASP agreed within 0.05 eV on a centre and 1 point on a share nine times in ten, but another choice of orbitals often changes a share by 10 to 60% of itself, and typically moves a centre by 0.1 eV, or by 0.3 for an early metal's d and 0.7 for a metal's p."}, "notes": ["Our DFT code projects the states on free atoms' orbitals, made orthogonal by Löwdin's method, and our own script averages over energy, so counts and shares are approximate.", "A shell's centre is the mean energy of the middle 80% of its filled states, over all its element's atoms, and its marks are the means around their 10% and 90% points. Its count includes its share of the bonds, so a formally empty shell has one too.", "Energies are from the Fermi level, and states are counted down to −12 eV. A shell may have gaps between its marks, so its centre is a mean and needn't be a level. Weight in a distant band can pull a mark far out, and the centre too.", "Densities of states are of both spins, and are converged to about 5%, except beside narrow peaks and in dips. Those at the Fermi level are averaged over about 0.1 eV, so beside a steep edge they take in its tail."], "caution": "Some of these results are doubtful; see the notes after them.", "structure": {"cell": {"a": 7.66, "c": 3.168}, "sites": [["Mg", "8h", 0.2334, 0.4237, 0], ["Ni", "2a", 0, 0, 0]], "relaxed_in": "r²SCAN", "starting_structure": "a calculated one from the Alexandria database"}, "values": {"filled_shells": {"Ni 3d": {"electrons_per_atom": 9.2, "centre_eV": -1.64, "lower_mark_eV": -2.4, "upper_mark_eV": -1.0}}, "states_at_the_fermi_level_per_eV_per_atom": 0.33, "mean_states_per_eV_per_atom_in_ranges_from_the_fermi_level": {"−1.5 to 0 eV": 0.7, "−0.3 to 0 eV": 0.32, "0 to 0.3 eV": 0.33, "0 to 1.5 eV": 0.36}, "shares_at_the_fermi_level_percent": {"Ni 3d": 28, "the rest": 72}, "states_at_the_fermi_level_per_eV_per_atom_of_its_element": {"Ni 3d": 0.45}}, "ground_state": {"method": "r²SCAN", "program": "our DFT code", "energy_above_hull_meV_per_atom": 21, "magnetic_order": "none"}, "notes_on_the_results": {"notes": ["Within 1.5 eV of the Fermi level the density of states, per eV and atom and averaged over about 0.1 eV, is highest (1.72) at −1.30 eV. It stays above half of that from −1.98 to −1.12 eV, which reaches beyond those 1.5 eV. Within 1.5 eV of the Fermi level it is lowest (0.32) at +0.35 eV.", "The rest of the states lies in shells that aren't named, such as most elements' outer s, or in no orbital, as between the atoms. At the Fermi level it is so large that the named shells are a poor description. Most metals' empty p shells aren't projected on, so their neighbours' counts and shares take in part of that weight."]}, "run_times": {"this_property": ["Our DFT code, r²SCAN single point with density of states (5 atoms, 12×12×12 k-mesh, 22×22×22 k-mesh for the density of states): 21 s on 16 vCPUs (AMD EPYC)."]}}